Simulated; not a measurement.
{"formula": "Sc2VFe5B2", "space_group": "P4/mbm", "property": "relaxed structure and formation energy", "method": {"name": "r²SCAN", "program": "dft", "known_error": "On magnetic metals in our tests, it missed measured formation enthalpies by 0.08 eV per atom and volumes by 2% on average. Its competing phases and elements may have used any of our builds. Put on one zero, their energies agreed within 0.13 meV per atom in nine of ten, but about one magnetic run in fifty ended in another state."}, "notes": ["A learned potential took the relaxation's first steps, and DFT finished it. No distortion of lower symmetry was looked for, except any that an order of spins or orbitals brings, so the crystal may be unstable against one.", "The hull is built from a list of measured and predicted phases of these elements, in the same method. Most of those were relaxed by a learned potential and then loosely by DFT, which in a few left the potential's cell as it was.", "In our tests the cohesive energies of 22 transition metals missed by 0.4 eV per atom on average, and a compound carries its elements' errors in proportion.", "The states at the Fermi level are averaged over about 0.1 eV.", "A label such as Fe1 counts that element's sites, in the structure's order.", "Our list of phases has no other structure of this formula, so none was compared.", "r²SCAN puts the magnetic metals Cr, Fe and Co too low in energy beside many of their compounds, so one that has been made can seem unstable, most of all where that element is among its competing phases. In our tests, the formation energies of CoSb, Co₂P, Zr₂Co, HfCo₂, FeGe, FeSi and Cr₃Si lay about 0.1 to 0.2 eV per atom above measured ones, but those of Pt's alloys with Cr or Fe (CrPt₃, FePt, FePt₃ and Fe₃Pt) lay about as far below.", "r²SCAN can give a metal moments that are too large, or that the real one lacks, and can choose the wrong order."], "caution": "Some of these results are doubtful; see the notes after them.", "structure": {"cell": {"a": 8.876, "c": 3.018}, "sites": [["Sc", "4g", 0.1697, 0.6697, 0], ["V", "2a", 0, 0, 0], ["Fe", "2c", 0, 0.5, 0.5], ["Fe", "8j", 0.0674, 0.2156, 0.5], ["B", "4g", 0.3802, 0.8802, 0]], "relaxed_in": "r²SCAN", "before_relaxation": {"source": "a calculated one from the Alexandria database", "space_group": "P4/mbm", "cell": {"a": 8.833, "c": 2.889}, "sites": [["Sc", "4g", 0.1748, 0.6748, 0], ["V", "2a", 0, 0, 0], ["Fe", "2c", 0, 0.5, 0.5], ["Fe", "8j", 0.0678, 0.2155, 0.5], ["B", "4g", 0.379, 0.879, 0]]}}, "values": {"formation_energy_eV_per_atom": -0.186, "energy_above_hull_meV_per_atom": 208, "cohesive_energy_eV_per_atom": 5.03, "band_gap_eV": 0.0, "states_at_fermi_level_per_eV_per_atom": 0.58, "unenhanced_sommerfeld_coefficient_mJ_per_K2_per_mol_of_atoms": 1.37, "density_g_per_cm3": 6.17, "volume_Å3_per_atom": 11.89, "magnetic_order": "antiferromagnetic", "kind_of_order_is_decided_in_this_method": false, "net_moment_μB_per_formula_unit": 0.0, "dimensions_of_bonding": 3, "is_polar": false, "nearest_neighbours_Å": {"Fe–B": 2.13, "V–Fe": 2.51, "Sc–B": 2.61}, "neighbours": {"Sc": "3 B (2 at 2.61 and 1 at 2.64 Å), 10 Fe (2 at 2.61, 4 at 2.78 and 4 at 2.81 Å), 2 Sc at 3.02 Å and 2 V at 3.30 Å", "V": "8 Fe at 2.51 Å, 2 V at 3.02 Å and 4 Sc at 3.30 Å", "Fe1": "4 B at 2.13 Å, 4 Fe at 2.59 Å and 4 Sc at 2.61 Å", "Fe2": "2 B at 2.15 Å (89° apart), 2 V at 2.51 Å, 4 Fe (1 at 2.59, 1 at 2.72 and 2 at 2.84 Å) and 4 Sc (2 at 2.78 and 2 at 2.81 Å)", "B": "6 Fe (2 at 2.13 and 4 at 2.15 Å) and 3 Sc (2 at 2.61 and 1 at 2.64 Å)"}, "lowest_mixture_of_other_formulas": [{"formula": "Sc6Fe23", "space_group": "Fm-3m", "share_of_atoms": 0.527, "formation_energy_eV_per_atom": -0.105, "structure_is_by_analogy": true}, {"formula": "VB", "space_group": "Cmcm", "share_of_atoms": 0.2, "formation_energy_eV_per_atom": -0.917, "structure_is_from": "the Materials Project"}, {"formula": "ScB2", "space_group": "P6/mmm", "share_of_atoms": 0.15, "formation_energy_eV_per_atom": -0.903, "structure_is_from": "the Materials Project"}, {"formula": "ScFe2", "space_group": "Fd-3m", "share_of_atoms": 0.123, "formation_energy_eV_per_atom": -0.164, "structure_is_from": "the Materials Project"}], "energy_above_that_mixture_meV_per_atom": 208}, "notes_on_the_results": {"notes": ["The formation energy is relative to hcp Sc (ferromagnetic in r²SCAN, unlike the real metal; the moments lower that metal by about 40 meV per Sc atom), bcc V, ferromagnetic bcc Fe and α-rhombohedral B.", "The magnetic order is undecided, since the lowest states are too close to rank with confidence.", "In its magnetic order, a distortion strains the crystal by up to 0.4% and shifts atoms by up to 0.02 Å, which is averaged out in the structure that is given."]}, "run_times": {"relaxation_and_ground_state": ["The learned potential PET-OMat, first guess at the structure, which DFT may not use (20 atoms): 6 s on 4 vCPUs (AMD EPYC).", "r²SCAN single point, 2 runs (20 atoms, spin-polarised): 2.5 min (112 k-points, light settings) and 7.2 min (40 k-points) on 4 vCPUs (Intel Xeon).", "r²SCAN single point (20 atoms, 144 k-points, spin-polarised, light settings): 22 s on 16 vCPUs (Intel Xeon).", "r²SCAN relaxation, 6 runs (spin-polarised): from 22 s (20 atoms, 162 k-points, 5 steps) to 92 s (40 atoms, 90 k-points, 8 steps) on 16 vCPUs (Intel Xeon), summing to 5.1 min.", "r²SCAN single point, 8 runs (20 atoms, light settings): from 17 s to 40 s (both of those: 112 k-points, spin-polarised) on 4 vCPUs, summing to 3.6 min.", "r²SCAN single point, 56 runs (spin-polarised): from 10 s to 3.0 min (both of those: 20 atoms, 144 k-points, light settings) on 16 vCPUs, summing to 31 min.", "r²SCAN relaxation, with its SCF unconverged (40 atoms, 90 k-points, spin-polarised): 6.8 min on 16 vCPUs (Intel Xeon).", "r²SCAN relaxation (40 atoms, 90 k-points, spin-polarised, 4 steps): 26 min on 32 vCPUs (Intel Xeon).", "r²SCAN single point with band energies (20 atoms, 352 k-points, bands at 248 k-points, spin-polarised): 2.0 min on 16 vCPUs (Intel Xeon).", "Together these used 27 vCPU-hours."]}}